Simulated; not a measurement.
{"formula": "La13Ag2", "space_group": "P-1", "property": "electric field gradients and quadrupole couplings", "method": {"name": "r²SCAN", "program": "dft", "known_error": "These runs use the DFT code's usual PAW data, as the ground state did."}, "notes": ["The gradients are for atoms at rest. Vzz is the tensor's principal value of largest size. A coupling is the size of eQVzz/h, for the isotope's tabulated quadrupole moment Q (Stone, IAEA, INDC(NDS)-0833, 2021). A site's number counts its element's sites in the structure's order.", "The gradients are those of the magnetic state, whose order, uneven filling of the orbitals or slight distortion can give a site a gradient or an asymmetry that the structure's symmetry forbids. Where it makes a site's atoms differ, the largest is given. An NQR line leaves out the hyperfine field of that order, which would split it."], "caution": "Some of these results are doubtful; see the notes after them.", "values": {"sites": {"La1": {"Vzz_1e21_V_per_m2": 5.14, "asymmetry": 0.88, "Vzz_axis": "at 19° to its shortest bond (to La)", "isotope": "139La", "quadrupole_coupling_size_MHz": 25.6, "highest_NQR_line_MHz": 5.03}, "La2": {"Vzz_1e21_V_per_m2": -9.02, "asymmetry": 0.81, "Vzz_axis": "at 32° to its shortest bond (to Ag)", "isotope": "139La", "quadrupole_coupling_size_MHz": 45.0, "highest_NQR_line_MHz": 8.95}, "La3": {"Vzz_1e21_V_per_m2": 4.98, "asymmetry": 0.52, "Vzz_axis": "at 74° to its shortest bond (to Ag)", "isotope": "139La", "quadrupole_coupling_size_MHz": 24.8, "highest_NQR_line_MHz": 5.17}, "La4": {"Vzz_1e21_V_per_m2": 4.05, "asymmetry": 0.27, "Vzz_axis": "towards a neighbouring La", "isotope": "139La", "quadrupole_coupling_size_MHz": 20.2, "highest_NQR_line_MHz": 4.29}, "La5": {"Vzz_1e21_V_per_m2": 10.1, "asymmetry": 0.72, "Vzz_axis": "at 88° to its shortest bond (to Ag)", "isotope": "139La", "quadrupole_coupling_size_MHz": 50.2, "highest_NQR_line_MHz": 10.2}, "La6": {"Vzz_1e21_V_per_m2": -11.1, "asymmetry": 0.51, "Vzz_axis": "at 15° to its shortest bond (to Ag)", "isotope": "139La", "quadrupole_coupling_size_MHz": 55.1, "highest_NQR_line_MHz": 11.5}, "La7": {"Vzz_1e21_V_per_m2": -5.31, "asymmetry": 0.18, "Vzz_axis": "towards a neighbouring Ag", "isotope": "139La", "quadrupole_coupling_size_MHz": 26.4, "highest_NQR_line_MHz": 5.65}, "Ag": {"Vzz_1e21_V_per_m2": 2.49, "asymmetry": 0.61}}}, "structure": {"cell": {"a": 6.721, "b": 8.833, "c": 9.796, "alpha": 68.67, "beta": 77.95, "gamma": 81.44}, "sites": [["La", "1a", 0, 0, 0], ["La", "2i", 0.0506, 0.4244, 0.6985], ["La", "2i", 0.2122, 0.1775, 0.2348], ["La", "2i", 0.2509, 0.5989, 0.9481], ["La", "2i", 0.2749, 0.9858, 0.6432], ["La", "2i", 0.4716, 0.3638, 0.4212], ["La", "2i", 0.4756, 0.7889, 0.1579], ["Ag", "2i", 0.1229, 0.7861, 0.4485]], "relaxed_in": "r²SCAN", "starting_structure": "a calculated one from the Alexandria database"}, "ground_state": {"method": "r²SCAN", "program": "dft", "energy_above_hull_meV_per_atom": null, "magnetic_order": "antiferromagnetic"}, "notes_on_the_results": {"notes": ["At Ag, a coarser mesh of k-points may change the gradient by up to a quarter, or by 0.04 × 10²¹ V/m² where it is small.", "Where the asymmetry is near 1, Vzz's sign and axis say little.", "The remaining notes are on the crystal's structure and ground state.", "Only some starts reach its moments, and DFT often gives such a metal moments that the real one lacks, so this one's may not be real.", "We don't give the energy above the hull, which is in doubt."]}, "run_times": {"this_property": ["r²SCAN single point with electric field gradients (15 atoms, 420 k-points, spin-polarised): 19 min on 60 vCPUs (Intel Xeon).", "r²SCAN single point with electric field gradients on a coarser k-mesh as a check (15 atoms, 180 k-points, spin-polarised): 19 min on 16 vCPUs (Intel Xeon).", "Together these used 24 vCPU-hours."]}}